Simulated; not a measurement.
{"formula": "ZnTi2Sn2O7", "space_group": "C2/c", "property": "orbital make-up of the electronic states", "method": {"name": "r²SCAN+rVV10, with Löwdin's projections of the states", "program": "our DFT code", "known_error": "In our tests on 61 crystals, our DFT code and VASP agreed within 0.05 eV on a centre and 1 point on a share nine times in ten, but another choice of orbitals often changes a share by 10 to 60% of itself, and typically moves a centre by 0.1 eV, or by 0.3 for an early metal's d and 0.7 for a metal's p."}, "notes": ["Our DFT code projects the states on free atoms' orbitals, made orthogonal by Löwdin's method, and our own script averages over energy, so counts and shares are approximate.", "A shell's centre is the mean energy of the middle 80% of its filled states, over all its element's atoms, and its marks are the means around their 10% and 90% points. Its count includes its share of the bonds, so a formally empty shell has one too.", "What a shell has below the lowest energy that is counted, as in the 2s bands of N, O and F, is left out, so its count can be short.", "In our tests against measurement (in arXiv:1505.05245 and arXiv:2007.11150), r²SCAN put the d states of Zn and Cd 1.6 to 3.2 eV too high.", "Energies are from the valence-band top, and states are counted down to −12 eV, or −17 for Zn 3d and Sn 5s. A shell may have gaps between its marks, so its centre is a mean and needn't be a level. Weight in a distant band can pull a mark far out, and the centre too.", "The shares of the highest filled and the lowest empty state are means over any states that are degenerate with them. Those within 0.3 eV can differ, since a flatter band nearby can outweigh that state.", "The rest of the states lies in shells that aren't named, such as most elements' outer s, or in no orbital, as between the atoms. Most metals' empty p shells aren't projected on, so their neighbours' counts and shares take in part of that weight.", "These states are calculated without spin–orbit coupling, which would split Sn 5p.", "The remaining notes are on the crystal's structure and ground state.", "In a wide-gap oxide of Ti, V, Nb, Ta, Mo or W, the gap in r²SCAN+rVV10 is typically 0 to 15% below the measured edge of absorption, by our tests."], "values": {"filled_shells": {"Zn 3d": {"electrons_per_atom": 9.9, "centre_eV": -4.88, "lower_mark_eV": -5.6, "upper_mark_eV": -2.3}, "Ti 3d": {"electrons_per_atom": 2.1, "centre_eV": -3.45, "lower_mark_eV": -5.4, "upper_mark_eV": -1.5}, "Sn 5s": {"electrons_per_atom": 1.6, "centre_eV": -3.49, "lower_mark_eV": -6.6, "upper_mark_eV": -0.3}, "Sn 5p": {"electrons_per_atom": 1.1, "centre_eV": -2.67, "lower_mark_eV": -4.7, "upper_mark_eV": -0.3}, "O 2p": {"electrons_per_atom": 5.0, "centre_eV": -2.93, "lower_mark_eV": -5.3, "upper_mark_eV": -1.4}}, "shares_within_0.3_eV_of_the_valence_band_top_percent": {"O 2p": 39, "Sn 5s": 35, "Sn 5p": 17, "Ti 3d": 3, "Zn 3d": 1, "the rest": 4}, "shares_within_0.3_eV_of_the_conduction_band_bottom_percent": {"Ti 3d": 48, "Sn 5p": 23, "O 2p": 4, "Sn 5s": 3, "the rest": 21}, "shares_of_the_highest_filled_state_percent": {"O 2p": 44, "Sn 5s": 34, "Sn 5p": 17, "Ti 3d": 2, "Zn 3d": 1, "the rest": 2}, "shares_of_the_lowest_empty_state_percent": {"Ti 3d": 41, "Sn 5p": 23, "Sn 5s": 5, "O 2p": 2, "the rest": 29}}, "structure": {"cell": {"a": 8.913, "b": 10.092, "c": 9.061, "beta": 112.84}, "sites": [["Zn", "4e", 0, 0.2312, 0.25], ["Ti", "8f", 0.1151, 0.2123, 0.6276], ["Sn", "8f", 0.2199, 0.5111, 0.4766], ["O", "4e", 0, 0.8331, 0.25], ["O", "8f", 0.0564, 0.1206, 0.4395], ["O", "8f", 0.1185, 0.3855, 0.5917], ["O", "8f", 0.18, 0.3565, 0.2856]], "relaxed_in": "r²SCAN+rVV10", "starting_structure": "a calculated one from the Alexandria database"}, "ground_state": {"method": "r²SCAN+rVV10", "program": "our DFT code", "energy_above_hull_meV_per_atom": 161, "magnetic_order": "none"}, "run_times": {"this_property": ["Our DFT code, r²SCAN+rVV10 single point with density of states (24 atoms, 48 k-points, 567-point k-mesh for the density of states): 53 s on 16 vCPUs (AMD EPYC)."]}}